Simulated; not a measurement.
{"material": "amorphous Ge₄₄Te₃₂Se₂₄", "nominal_atomic_percent": {"Ge": 44.0, "Se": 24.0, "Te": 32.0}, "how_its_cells_were_made": "A learned potential (a NEP) cooled 6 melts of about 100 atoms (starting temperature 1200 K) at 0.7 to 2.1 K/ps, under 0.3 GPa, and another, PET-MAD, annealed them. VASP, in r²SCAN+rVV10 without spin, then relaxed each glass's atoms and volume at 0 K. The melts were cooled under a load, which was chosen to bring six trial glasses near their measured densities. So fast a quench leaves more disorder than a real glass has, and the composition may really crystallise or unmix.", "cell": "Number 4 of 6. One cell's values scatter about the glass's.", "atoms_in_the_cell": {"Ge": 44, "Se": 24, "Te": 32}, "structure": {"method": "A learned potential's quench, last relaxed in r²SCAN+rVV10 by our DFT code.", "cubic_cell_side_angstrom": 14.329, "positions_angstrom": {"Ge": [[6.7, 10.24, 11.77], [5.47, 8.48, 5.45], [2.07, 8.56, 5.12], [7.27, 13.67, 0.95], [5.56, 14.1, 11.65], [1.14, 7.41, 9.44], [12.13, 14.08, 8.62], [1.05, 12.83, 8.13], [2.51, 5.49, 13.59], [4.16, 1.73, 13.99], [8.51, 6.65, 7.14], [3.18, 2.89, 10.42], [10.07, 9.78, 0.62], [1.17, 0.72, 2.87], [3.09, 10.64, 10.92], [8.95, 7.56, 12.22], [9.45, 6.03, 4.96], [10.81, 12.24, 3.9], [9.82, 12.07, 10.93], [1.29, 2.16, 8.53], [3.9, 8.82, 0.38], [7.67, 0.63, 4.36], [0.14, 3.34, 0.22], [13.82, 9.62, 13.76], [13.27, 9.38, 3.5], [10.59, 2.5, 5.54], [2.51, 12.65, 0.33], [4.21, 14.06, 7.62], [7.18, 3.23, 12.47], [9.67, 5.5, 11.01], [14.2, 2.32, 12.26], [10.28, 8.06, 3.76], [5.6, 6.06, 5.03], [3.55, 11.77, 4.43], [11.79, 0.4, 6.25], [3.63, 4.48, 5.03], [10.77, 2.92, 13.91], [1.39, 7.18, 2.43], [11.8, 0.37, 1.78], [5.0, 7.17, 10.98], [8.41, 0.24, 8.14], [13.62, 10.33, 10.33], [6.84, 2.71, 6.1], [0.77, 5.07, 6.48]], "Se": [[3.69, 8.44, 6.97], [11.46, 4.69, 5.08], [14.21, 0.32, 9.69], [2.93, 4.54, 7.37], [7.81, 4.16, 10.37], [1.4, 9.99, 9.14], [1.38, 4.83, 4.13], [3.64, 6.64, 1.61], [12.21, 7.3, 2.64], [10.79, 7.89, 13.72], [13.93, 11.63, 12.27], [4.9, 3.82, 12.76], [1.54, 11.03, 5.39], [3.26, 13.45, 2.64], [9.58, 1.88, 3.49], [8.6, 9.01, 2.34], [9.09, 2.75, 7.37], [5.03, 9.46, 9.89], [9.81, 13.35, 6.13], [3.2, 13.01, 9.53], [10.67, 0.59, 13.87], [11.25, 9.85, 5.07], [7.63, 0.92, 12.4], [13.74, 3.37, 7.45]], "Te": [[14.27, 7.51, 6.81], [1.6, 10.14, 1.21], [7.78, 9.12, 6.51], [10.57, 6.41, 8.7], [12.24, 11.02, 1.42], [5.24, 12.37, 13.92], [6.59, 7.56, 13.29], [5.53, 12.57, 5.97], [7.48, 4.98, 3.59], [7.18, 12.46, 10.08], [8.87, 11.68, 13.64], [12.01, 11.37, 8.51], [6.25, 5.42, 7.52], [11.76, 4.04, 11.75], [14.26, 14.2, 0.64], [8.77, 9.26, 10.28], [2.23, 0.97, 12.16], [13.39, 13.37, 4.76], [7.78, 12.48, 3.28], [1.12, 4.54, 11.11], [13.22, 7.82, 10.89], [2.72, 7.92, 12.34], [6.2, 1.7, 2.22], [4.29, 2.03, 4.35], [10.26, 0.57, 10.21], [1.99, 0.51, 6.41], [5.77, 1.64, 8.48], [8.6, 4.28, 0.05], [2.45, 2.92, 1.48], [12.3, 3.19, 1.78], [0.02, 6.03, 0.15], [4.83, 9.8, 3.28]]}}, "density": {"method": "The volume that VASP's r²SCAN+rVV10 gave after the learned potential's quench.", "known_error": "It was about 4% under the measured density in 32 chalcogenide glasses and films.", "g_per_cm3": 5.18}, "thermal_conductivity": {"method": "Calculated by the harmonic theory of Allen and Feldman, in r²SCAN+rVV10 without spin, by our plane-wave PAW DFT code. That relaxed the cell's atoms again at its volume, to 0.003 eV/Å, and found its force constants by perturbation theory, at 300 eV and Γ. They were interpolated to 4×4×4 wavevectors, with the long-ranged forces of the Born charges. A mode's diffusivity sums its couplings to the others by the heat flux, and we gave that sum's delta function a Gaussian's standard deviation of 0.35 meV, which is four spacings of the lower half of the modes. The modes have Bose–Einstein statistics, and the structure is frozen at every temperature. Anharmonicity, the long free paths of sound waves, any electrons' heat and a film's interfaces are left out.", "known_error": "It usually reads low, and it failed its check on changes. For about 35 chalcogenide glasses and films at room temperature, it gave a median of about 0.75 of the measured value, and 0.6 to 1.15 for eight in ten. Most bulk selenides read about 0.7, as did Ge₂Sb₂Te₅, the best-measured film, while one laboratory's films and two Te-rich glasses mostly read high. It followed the changes among bulk Ge–Ga–Se glasses, but among like tellurides it did worse than assuming none. Other temperatures are unchecked, and many such glasses soften or crystallise below 600 K.", "at_300_k_w_per_m_k": 0.181, "along_x_y_and_z_at_300_k_w_per_m_k": [0.185, 0.179, 0.179], "by_temperature_w_per_m_k": {"100 K": 0.167, "150 K": 0.175, "200 K": 0.179, "250 K": 0.18, "300 K": 0.181, "400 K": 0.182, "500 K": 0.183, "600 K": 0.183}}, "dielectric_response": {"method": "Perturbation theory in r²SCAN+rVV10 by our DFT code, on one shifted k-point, with the ions' part from the harmonic modes at Γ. One soft mode can dominate that part in a cell.", "known_error": "These weren't checked against measurements, and defect levels in a quenched cell's gap can inflate them. In 99 chalcogenide cells the electronic constant was a median 6% above that of a method in VASP, and the static one 9%. In this cell, the program warned that the k-points may be too few for this response.", "electronic_dielectric_constant": 15.2, "static_dielectric_constant": 43.1, "mean_born_charges_e": {"Ge": 2.38, "Se": -2.07, "Te": -1.72}}, "notes_on_the_results": {"remarks": ["2 of the 6 melts showed Bragg peaks at first, and ended amorphous only when cooled again, faster."]}, "run_times": ["r²SCAN+rVV10 relaxation, perturbation theory with a field and Allen–Feldman sums in our DFT code (100 atoms): 1,053 s on 16 vCPUs (AMD EPYC)."]}